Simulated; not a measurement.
{"formula": "MgHf2TiN4", "space_group": "Imma", "property": "Bader charges", "method": {"name": "r²SCAN, with Bader's analysis of the density", "program": "our DFT code", "known_error": "In our tests on over 100 crystals, our DFT code's and VASP's mean charges of an element differed by 0.01 e in the median, and by about 0.3 e at most, in perchlorates, where our DFT code's match a calculation with all the electrons."}, "notes": ["A Bader charge is not an oxidation state: in a salt it's usually smaller, and in an alloy it also counts how the atoms share the space.", "Our own script averages the atoms' charges, and gives any maximum of the density on a bond between two like atoms of a non-metal or metalloid to those atoms.", "Electrons between the atoms, as in an electride, count as an atom's unless the density has a maximum there.", "The values leave out spin–orbit coupling."], "structure": {"cell": {"a": 6.249, "b": 6.255, "c": 8.831}, "sites": [["Mg", "4a", 0, 0, 0], ["Hf", "4b", 0, 0, 0.5], ["Hf", "4c", 0.25, 0.25, 0.25], ["Ti", "4d", 0.25, 0.25, 0.75], ["N", "8h", 0, 0.0041, 0.751], ["N", "8i", 0.2479, 0.25, 0.5023]], "relaxed_in": "r²SCAN", "starting_structure": "a calculated one from the Alexandria database"}, "values": {"mean_charges_e": {"Mg": 1.73, "Hf": 2.19, "Ti": 1.83, "N": -1.98}, "mean_basin_volumes_Å3": {"Mg": 4.6, "Hf": 10.5, "Ti": 8.4, "N": 13.1}}, "ground_state": {"method": "r²SCAN", "program": "our DFT code", "energy_above_hull_meV_per_atom": 51, "magnetic_order": "none"}, "run_times": {"this_property": ["Our DFT code, r²SCAN single point with Bader charges (16 atoms, 8×8×8 k-mesh): 14 s on 16 vCPUs (AMD EPYC)."]}}